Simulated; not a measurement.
{"formula": "K2Na(NH2)3", "space_group": "P4_2/m", "property": "Seebeck coefficient against doping and temperature", "of": {"carriers": "electrons"}, "method": {"name": "Boltzmann equation at a constant relaxation time, on HSE06's bands with spin–orbit coupling, as our own script fitted them to its levels and r²SCAN's", "program": "The DFT code and BoltzTraP2 26.3.1", "known_error": "In our only tests with gaps over 1 eV in r²SCAN, on three oxides and TiCoSb, whose gaps reach 2.2 eV, it fell short of all 14 measured coefficients, typically by a third. Our checks add no k-points between the lines that a note describes, so a value can occasionally be off by several times what they show, above all where many bands cross near an edge, as in a supercell."}, "notes": ["Each mass is that of one parabolic band with as many electrons and the same conductivity or Seebeck coefficient.", "The values without an axis are for grains of all orientations side by side.", "While one sign of carrier conducts, the coefficient depends on how the relaxation time changes with energy, and not on its length. The second set of values has scattering in proportion to the density of states, which in doped crystals missed measurements by more, nearly always falling short, and sometimes had the wrong sign.", "The highest power factor is sought among the dopings of 10¹⁷ to 10²¹ per cm³ that give the coefficient the carriers' own sign, and leave the Fermi level within 0.5 eV of the gap.", "Doping only moves the Fermi level in the static crystal's bands, which is crude at 10²¹ per cm³. Phonon drag and polarons are left out, and whether the crystal can be so doped or so heated isn't calculated.", "The remaining notes are on the crystal's structure and ground state.", "The gap in r²SCAN is typically 20 to 30% too narrow, by our tests."], "caution": "Some of these results are doubtful; see the notes after them.", "structure": {"cell": {"a": 6.995, "c": 12.298}, "sites": [["K", "2a", 0, 0, 0], ["K", "2f", 0.5, 0.5, 0.25], ["K", "4i", 0, 0.5, 0.152], ["Na", "4j", 0.3647, 0.3287, 0], ["N", "4j", 0.2749, 0.6599, 0], ["N", "8k", 0.1894, 0.7324, 0.3356], ["H", "8k", 0.0611, 0.668, 0.3521], ["H", "8k", 0.1512, 0.8344, 0.2802], ["H", "8k", 0.2501, 0.2927, 0.4351]], "relaxed_in": "r²SCAN", "starting_structure": "a measured one from the Crystallography Open Database"}, "values": {"net_doping_per_cm3": [1e+18, 1e+19, 1e+20, 1e+21], "seebeck_coefficient_microvolt_per_K": {"300 K": [-400, -209, -67, null], "600 K": [-490, -295, -122, null], "900 K": [-544, -347, -164, null]}, "seebeck_coefficient_with_scattering_by_density_of_states_microvolt_per_K": {"300 K": [-356, -169, -42, null], "600 K": [-443, -248, -85, null], "900 K": [-494, -298, -120, null]}, "seebeck_coefficient_by_axis_microvolt_per_K": {"a": {"300 K": [-400, -209, -66, null], "600 K": [-490, -294, -121, null], "900 K": [-543, -346, -163, null]}, "c": {"300 K": [-400, -210, -68, null], "600 K": [-491, -296, -123, null], "900 K": [-546, -349, -167, null]}}, "conductivity_over_relaxation_time_1e18_per_ohm_m_s": {"300 K": [0.057, 0.57, 5.4, null], "600 K": [0.056, 0.55, 5.3, null], "900 K": [0.054, 0.54, 5.2, null]}, "conductivity_over_relaxation_time_by_axis_1e18_per_ohm_m_s": {"a": {"300 K": [0.057, 0.57, 5.4, null], "600 K": [0.056, 0.55, 5.3, null], "900 K": [0.054, 0.54, 5.2, null]}, "c": {"300 K": [0.057, 0.57, 5.4, null], "600 K": [0.055, 0.55, 5.4, null], "900 K": [0.054, 0.54, 5.3, null]}}, "fermi_level_above_the_conduction_band_bottom_eV": {"300 K": [-0.05, 0.01, 0.15, null], "600 K": [-0.16, -0.04, 0.14, null], "900 K": [-0.3, -0.11, 0.11, null]}, "conductivity_mass_in_electron_masses": {"300 K": [0.49, 0.49, 0.52, null], "600 K": [0.51, 0.51, 0.53, null], "900 K": [0.52, 0.52, 0.54, null]}, "seebeck_mass_in_electron_masses": {"300 K": [0.48, 0.48, 0.49, null], "600 K": [0.49, 0.49, 0.5, null], "900 K": [0.49, 0.49, 0.5, null]}, "highest_power_factor_over_relaxation_time_1e10_W_per_m_K2_s": {"300 K": 2.9, "600 K": 8.0, "900 K": 14}, "doping_at_that_power_factor_per_cm3": {"300 K": 3e+19, "600 K": 8e+19, "900 K": 2e+20}, "seebeck_coefficient_at_that_power_factor_microvolt_per_K": {"300 K": -134, "600 K": -134, "900 K": -133}, "gap_of_these_bands_eV": 3.52}, "ground_state": {"method": "r²SCAN", "program": "dft", "energy_above_hull_meV_per_atom": 0, "magnetic_order": "none"}, "notes_on_the_results": {"notes": ["The bands are r²SCAN's, corrected by a fit to HSE06's own levels at 34 k-points. Near the edges the fit misses a point that is left out of it by about 1 meV, on average.", "The bands have a gap of 3.52 eV, against a gap of 2.61 eV in r²SCAN with spin–orbit coupling.", "The sums count the calculated bands' states within 1.2 eV of the band edges, with BoltzTraP2's limit on the Fermi function's argument (fd._FD_XMAX) set to 60. For the second set, our script finds the mean squared velocity at each energy in bins of 0.005 meV, on up to eight randomly shifted k-meshes.", "BoltzTraP2 interpolated the bands from 288 k-points that symmetry leaves distinct, and misses further points near the edges by about 1 meV. The crystal's lattice planes lie up to 12.3 Å apart, so each k-point near a band edge was put on a line of 16 across the zone, at right angles to those planes. As a check, the sums were repeated with lines of half as many, and with a Fourier series that is smoother from one line to the next, each time with other random shifts. That changes the given tables of Seebeck coefficients and conductivities by 2% or less, with a coefficient's size taken as at least 86 μV/K and at most 500.", "A null Seebeck coefficient at one doping is where the Fermi level would lie over 0.5 eV beyond the gap, which wasn't calculated."]}, "run_times": {"this_property": ["r²SCAN+SOC single point with band energies, 4 runs (48 atoms, 16 k-points): from 20 s (bands at 16 k-points) to 1.7 min (bands at 61 k-points) on 16 vCPUs, summing to 3.2 min.", "Gaussian-process model of a hybrid's correction to the bands, 3 runs: 1 to 2 s each on 4 vCPUs (AMD EPYC), summing to 4 s.", "HSE06+SOC single point with band energies, 4 runs (48 atoms, 8 k-points, light settings): from 2.1 min (bands at 6 k-points) to 3.1 min (bands at 9 k-points) on 32 vCPUs (Intel Xeon), summing to 9.6 min.", "r²SCAN+SOC single point with band energies, 3 runs (48 atoms, 16 k-points): from 3.0 min to 3.6 min (both of those: bands at 76 k-points) on 16 vCPUs (Intel Xeon), summing to 10 min.", "BoltzTraP2, band interpolation and Boltzmann transport, 3 runs (48 atoms, 14 bands): from 11 s (154 irreducible k-points) to 16 s (288 irreducible k-points) on 4 vCPUs (AMD EPYC), summing to 41 s.", "Together these used 8.7 vCPU-hours."]}}